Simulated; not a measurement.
{"material": "amorphous Al₂Ti₂O₇ on SiGe₃", "family": "amorphous insulators on silicon, germanium and other cubic channels", "design": {"channel": "SiGe3", "host": "Al", "guest": "Ti", "share": 0.5, "nitrogen": 0}, "what": "one cell of amorphous Al₂Ti₂O₇", "formula": "Al20Ti20O70", "method": "Quenched from the melt with the learned potential PET-MAD, which also gave the vibrations, and relaxed with its cell in r²SCAN (our DFT code). The gap with vibrations is from one snapshot, so its difference from the gap at rest is noisy. A gap is at Γ. It passes over one filled level for every 20 anions, and up to as many empty ones that are spread over fewer than ten atoms. The optical permittivity is from r²SCAN in VASP.", "check_against_measurements": {"summary": "This method failed its check, against internal photoemission from one group on 12 channels and photoemission from seven groups on silicon. Between channels, a change in the insulator's conduction edge over the channel's valence edge was 0.68 eV off (root mean square), where 0.5 was allowed and predicting no change gives 0.70. A change of insulator was 0.69 eV off for electrons, against 0.64, and 0.87 for holes, against 0.92. Without silica, both were about twice as far off as predicting no change. Against internal photoemission, the conduction edges of insulators other than silica lay 0.5 eV too low on silicon, on average, and 0.5 eV too high on germanium. Barriers for holes were 0.7 eV too high on average, and Al₂O₃'s and HfO₂'s on silicon 0.9 to 2.3 eV too high. Nine of the alloy channels weren't compared, SiGe among them. The channel's gap, which the barrier for electrons subtracts, is unchecked, as are the density, the permittivity and the bonds.", "properties": {}}, "caveats": ["By our own rule, a cell is partly crystallised if its cations' strongest Bragg peak is over half a perfect crystal's. Glassy ones have 0.15 to 0.4 of it, and some lie between.", "The hybrid's gaps of these glasses can miss those of real films by about 2 eV either way. Silica's is 9.9 eV against a measured 8.9 (Afanas'ev and Stesmans, 2000)."], "quench_ps": 14.1, "partly_crystallised": false, "density_g_cm3": 2.952, "optical_permittivity_zz": 3.323, "gap_ev": {"r2scan": 3.294, "hse06": 4.589, "dielectric_dependent_pbe0": 5.888, "dielectric_dependent_pbe0_with_vibrations": 5.588}, "cations": {"Al": {"anions_around": 4.3, "median_bond_angstrom": 1.789}, "Ti": {"anions_around": 5.25, "median_bond_angstrom": 1.921}}, "largest_force_left_ev_angstrom": 0.033, "structure_from_learned_potential": {"lattice_angstrom": [[11.378, 0.0, 0.0], [0.0, 11.378, 0.0], [0.0, 0.0, 11.378]], "sites_fractional": [["Ti", 0.0282, 0.6993, 0.5941], ["O", 0.667, 0.0329, 0.2623], ["O", 0.3562, 0.686, 0.0253], ["Ti", 0.198, 0.6588, 0.1008], ["Al", 0.7869, 0.6938, 0.7589], ["Ti", 0.0686, 0.7777, 0.8573], ["O", 0.9914, 0.5395, 0.5665], ["Al", 0.1689, 0.4239, 0.7853], ["Al", 0.5654, 0.6788, 0.2763], ["O", 0.5145, 0.5405, 0.8804], ["Al", 0.2654, 0.4058, 0.2582], ["O", 0.1101, 0.9338, 0.3243], ["O", 0.3764, 0.7822, 0.5319], ["Al", 0.7174, 0.5483, 0.5151], ["Al", 0.1664, 0.2346, 0.0274], ["Al", 0.5433, 0.3135, 0.6341], ["O", 0.9463, 0.7201, 0.7323], ["O", 0.8308, 0.6465, 0.1298], ["Al", 0.851, 0.2011, 0.7521], ["O", 0.617, 0.568, 0.3855], ["O", 0.5883, 0.6233, 0.1357], ["O", 0.8331, 0.2834, 0.8855], ["O", 0.8297, 0.3252, 0.6548], ["Ti", 0.2454, 0.0105, 0.9638], ["O", 0.9249, 0.9775, 0.1119], ["O", 0.4072, 0.3581, 0.6959], ["Al", 0.6407, 0.8916, 0.2085], ["O", 0.5999, 0.3175, 0.7898], ["O", 0.815, 0.44, 0.4552], ["O", 0.2812, 0.0294, 0.5633], ["O", 0.0044, 0.4498, 0.7916], ["O", 0.011, 0.31, 0.4887], ["O", 0.669, 0.7922, 0.3266], ["O", 0.4347, 0.3161, 0.4914], ["Ti", 0.4557, 0.3999, 0.8505], ["Ti", 0.3051, 0.6697, 0.636], ["O", 0.8906, 0.8232, 0.2845], ["O", 0.1847, 0.313, 0.6614], ["O", 0.1492, 0.0732, 0.0756], ["O", 0.9722, 0.8023, 0.4837], ["Al", 0.0058, 0.1016, 0.1365], ["O", 0.6379, 0.2043, 0.5639], ["O", 0.7561, 0.081, 0.7425], ["O", 0.17, 0.707, 0.4181], ["Ti", 0.0494, 0.794, 0.3268], ["Ti", 0.4109, 0.9525, 0.5295], ["O", 0.4207, 0.39, 0.2894], ["O", 0.4636, 0.1658, 0.1837], ["Ti", 0.8767, 0.83, 0.1001], ["O", 0.9911, 0.51, 0.3023], ["Al", 0.9685, 0.1807, 0.4103], ["O", 0.3304, 0.9236, 0.3759], ["O", 0.0495, 0.7054, 0.1726], ["Al", 0.3777, 0.6128, 0.8935], ["O", 0.7402, 0.6641, 0.8993], ["O", 0.7239, 0.8577, 0.0865], ["Ti", 0.7978, 0.8203, 0.4246], ["O", 0.2846, 0.165, 0.3539], ["O", 0.2178, 0.5251, 0.6618], ["O", 0.1346, 0.3305, 0.9095], ["O", 0.2169, 0.5264, 0.1741], ["O", 0.0072, 0.2347, 0.0518], ["O", 0.2599, 0.2992, 0.1374], ["Al", 0.9584, 0.5696, 0.1694], ["O", 0.7254, 0.8253, 0.7103], ["O", 0.3713, 0.7004, 0.7677], ["O", 0.1591, 0.7496, 0.6682], ["O", 0.2265, 0.4094, 0.4139], ["O", 0.5015, 0.8268, 0.2046], ["Al", 0.6192, 0.1624, 0.1902], ["Ti", 0.7066, 0.5963, 0.0364], ["Ti", 0.436, 0.2187, 0.3541], ["Ti", 0.204, 0.0403, 0.4134], ["O", 0.265, 0.7767, 0.2027], ["O", 0.301, 0.4757, 0.8695], ["Al", 0.8983, 0.465, 0.6805], ["Ti", 0.6749, 0.3034, 0.9473], ["O", 0.6823, 0.1905, 0.0575], ["Al", 0.3874, 0.8118, 0.1087], ["O", 0.7736, 0.6925, 0.5012], ["Al", 0.0738, 0.2194, 0.6107], ["O", 0.8161, 0.1867, 0.4371], ["O", 0.616, 0.2384, 0.329], ["O", 0.4912, 0.3191, 0.9894], ["Al", 0.9703, 0.4512, 0.4363], ["Ti", 0.6845, 0.9655, 0.6641], ["O", 0.9514, 0.8054, 0.953], ["Al", 0.7532, 0.3111, 0.519], ["O", 0.7328, 0.9622, 0.4978], ["O", 0.3034, 0.1683, 0.9561], ["O", 0.4956, 0.0762, 0.4334], ["O", 0.6168, 0.4259, 0.5474], ["O", 0.5239, 0.9673, 0.6436], ["O", 0.421, 0.6398, 0.3333], ["O", 0.7134, 0.4343, 0.0189], ["Ti", 0.6617, 0.1069, 0.4273], ["O", 0.0741, 0.1033, 0.5018], ["O", 0.9743, 0.4765, 0.0467], ["O", 0.9958, 0.1718, 0.7282], ["Ti", 0.4837, 0.4813, 0.4197], ["Ti", 0.2872, 0.4033, 0.5627], ["Al", 0.3905, 0.2378, 0.0701], ["O", 0.7753, 0.5603, 0.6748], ["O", 0.3928, 0.5423, 0.5379], ["O", 0.1588, 0.9133, 0.8714], ["Ti", 0.3132, 0.758, 0.3685], ["O", 0.0187, 0.1536, 0.2756], ["O", 0.3644, 0.9347, 0.0241], ["O", 0.1441, 0.6671, 0.9419], ["Ti", 0.9735, 0.361, 0.9459]]}, "structure_after_r2scan": {"lattice_angstrom": [[11.633, -0.094, -0.169], [-0.094, 11.359, -0.258], [-0.169, -0.258, 11.148]], "sites_fractional": [["Ti", 0.0205, 0.7042, 0.5887], ["O", 0.6635, 0.0326, 0.2598], ["O", 0.3507, 0.6864, 0.0337], ["Ti", 0.1959, 0.6518, 0.1016], ["Al", 0.7895, 0.6954, 0.7614], ["Ti", 0.0655, 0.7667, 0.8589], ["O", 0.9891, 0.5418, 0.5647], ["Al", 0.1741, 0.427, 0.7887], ["Al", 0.5614, 0.6818, 0.2811], ["O", 0.5189, 0.5446, 0.8957], ["Al", 0.2728, 0.4054, 0.2583], ["O", 0.1131, 0.9417, 0.3177], ["O", 0.3657, 0.7874, 0.5435], ["Al", 0.7221, 0.5499, 0.5098], ["Al", 0.1674, 0.2328, 0.0218], ["Al", 0.5467, 0.3178, 0.6326], ["O", 0.9427, 0.7243, 0.7298], ["O", 0.8287, 0.6459, 0.1283], ["Al", 0.8505, 0.2059, 0.7441], ["O", 0.6125, 0.5785, 0.3945], ["O", 0.5874, 0.6219, 0.139], ["O", 0.8333, 0.2882, 0.8834], ["O", 0.8269, 0.3295, 0.6509], ["Ti", 0.2402, 0.0053, 0.9718], ["O", 0.9202, 0.9769, 0.0973], ["O", 0.4134, 0.3608, 0.6956], ["Al", 0.6395, 0.8872, 0.2059], ["O", 0.6025, 0.3225, 0.7914], ["O", 0.8097, 0.4355, 0.4457], ["O", 0.2868, 0.0374, 0.5704], ["O", 0.0105, 0.4497, 0.7873], ["O", 0.0054, 0.3138, 0.4883], ["O", 0.6756, 0.7917, 0.324], ["O", 0.4377, 0.3154, 0.4911], ["Ti", 0.4614, 0.401, 0.856], ["Ti", 0.2991, 0.6687, 0.6426], ["O", 0.8946, 0.8287, 0.2789], ["O", 0.1911, 0.3121, 0.6624], ["O", 0.1472, 0.0739, 0.0818], ["O", 0.9791, 0.8171, 0.4819], ["Al", 0.0009, 0.1032, 0.1242], ["O", 0.6382, 0.2057, 0.5654], ["O", 0.7608, 0.0815, 0.7424], ["O", 0.1649, 0.7111, 0.418], ["Ti", 0.0533, 0.8, 0.3241], ["Ti", 0.4094, 0.9544, 0.5359], ["O", 0.4253, 0.3959, 0.2902], ["O", 0.4666, 0.1656, 0.1807], ["Ti", 0.869, 0.8296, 0.0948], ["O", 0.9847, 0.5146, 0.302], ["Al", 0.9624, 0.1801, 0.4063], ["O", 0.3315, 0.9218, 0.3804], ["O", 0.0516, 0.7008, 0.1734], ["Al", 0.3838, 0.6128, 0.9012], ["O", 0.7388, 0.6613, 0.8979], ["O", 0.7178, 0.8521, 0.081], ["Ti", 0.8072, 0.8195, 0.4204], ["O", 0.2892, 0.159, 0.3503], ["O", 0.221, 0.5226, 0.6652], ["O", 0.141, 0.3376, 0.912], ["O", 0.22, 0.5246, 0.1793], ["O", 0.0122, 0.2281, 0.0332], ["O", 0.2653, 0.2964, 0.1361], ["Al", 0.9536, 0.5714, 0.1674], ["O", 0.7244, 0.82, 0.708], ["O", 0.37, 0.7009, 0.7774], ["O", 0.1517, 0.7403, 0.674], ["O", 0.232, 0.4008, 0.4129], ["O", 0.5011, 0.8264, 0.2105], ["Al", 0.62, 0.1636, 0.1901], ["Ti", 0.6994, 0.5967, 0.0355], ["Ti", 0.4409, 0.2096, 0.3555], ["Ti", 0.2097, 0.0426, 0.4169], ["O", 0.2595, 0.7781, 0.2086], ["O", 0.3103, 0.4745, 0.8729], ["Al", 0.9013, 0.4677, 0.6774], ["Ti", 0.6808, 0.3006, 0.9467], ["O", 0.6823, 0.1898, 0.0572], ["Al", 0.3796, 0.8159, 0.1207], ["O", 0.7984, 0.6856, 0.4878], ["Al", 0.073, 0.2274, 0.6087], ["O", 0.8138, 0.1793, 0.4408], ["O", 0.6173, 0.2375, 0.3359], ["O", 0.4893, 0.3119, 0.9878], ["Al", 0.9615, 0.4498, 0.4309], ["Ti", 0.6866, 0.961, 0.6657], ["O", 0.9499, 0.7891, 0.9549], ["Al", 0.7471, 0.3108, 0.5116], ["O", 0.7331, 0.9591, 0.4993], ["O", 0.2964, 0.1607, 0.9517], ["O", 0.4965, 0.0732, 0.4316], ["O", 0.6177, 0.4285, 0.5447], ["O", 0.5297, 0.9693, 0.646], ["O", 0.4201, 0.6452, 0.3381], ["O", 0.7114, 0.4342, 0.0252], ["Ti", 0.6628, 0.0994, 0.43], ["O", 0.0777, 0.1113, 0.493], ["O", 0.9747, 0.4748, 0.0441], ["O", 0.9935, 0.1828, 0.7243], ["Ti", 0.4848, 0.484, 0.4251], ["Ti", 0.2924, 0.3999, 0.565], ["Al", 0.3898, 0.2336, 0.0667], ["O", 0.7804, 0.5623, 0.6697], ["O", 0.3903, 0.5446, 0.5424], ["O", 0.1523, 0.9035, 0.8771], ["Ti", 0.3096, 0.7551, 0.3754], ["O", 0.9894, 0.1666, 0.2621], ["O", 0.3585, 0.9377, 0.0381], ["O", 0.1409, 0.6546, 0.9398], ["Ti", 0.98, 0.3594, 0.9372]]}, "run_times": ["r²SCAN and HSE06 on the channel's crystal in our DFT code (8 atoms): 227 s on 16 vCPUs (AMD EPYC).", "melt, quench and vibrations of the glass with PET-MAD, 6 runs (110 atoms): 818 to 1,363 s each on 4 vCPUs (Intel Xeon).", "r²SCAN relaxation of the glass in our DFT code, 6 runs (110 atoms): 114 to 442 s each on 16 vCPUs (AMD EPYC, Intel Xeon).", "levels of the glass in our DFT code, once with HSE06 and twice with dielectric-dependent PBE0, 6 runs (110 atoms): 258 to 387 s each on 16 vCPUs (AMD EPYC, Intel Xeon).", "melt and quench of the insulator on the channel with PET-MAD, 10 runs (236 atoms): 584 to 3,032 s each on 16 vCPUs (AMD EPYC, Intel Xeon).", "r²SCAN relaxation of the stack in our DFT code, 10 runs (236 atoms): 158 to 423 s each on 16 vCPUs (AMD EPYC, Intel Xeon)."]}